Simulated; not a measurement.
{"formula": "Pb4Ga4GeS12", "space_group": "P-42_1c", "property": "the band gap in the modified Becke–Johnson potential, a semilocal stand-in for a hybrid", "method": {"name": "the mBJ potential, starting from the crystal as relaxed in r²SCAN", "program": "VASP 6.6.1", "run_in": "mBJ", "in_general": "Tran and Blaha's potential (2009) is made for gaps. It is self-consistent on the ground state's structure and magnetic order, without spin–orbit coupling. In our tests against measured gaps, it erred by 0.2 eV without bias for 29 common s–p semiconductors, where r²SCAN was 0.55 too low. mBJ averaged 0.7 too low for wide-gap insulators, 0.4 for empty d shells and 1.3 for copper(I). Open d shells can be far off. VASP gives the potential and its levels, and our own scripts find the band edges.", "caveats": ["The authors of mBJ fitted its two parameters to the measured band gaps of 23 solids, and this crystal may have been among them."]}, "structure": {"cell": {"a": 12.782, "c": 6.21}, "sites": [["Pb", "8e", 0.0079, 0.3166, 0.4057], ["Ga", "8e", 0.148, 0.764, 0.957], ["Ge", "2a", 0, 0, 0], ["S", "8e", 0.019, 0.6406, 0.9652], ["S", "8e", 0.0923, 0.0966, 0.2294], ["S", "8e", 0.1898, 0.7943, 0.3092]], "relaxed_in": "r²SCAN", "starting_structure": "a measured one from the Crystallography Open Database"}, "values": {"band_gap_in_mBJ_in_eV": 3.03, "excess_of_the_least_direct_gap_over_the_band_gap_in_mBJ_in_eV": 0.11}, "notes_on_the_results": {"notes": ["Band gap in mBJ, by VASP, on the structure that r²SCAN gave: 3.03 eV, indirect, from Γ to A. The least direct gap is 3.14 eV, at A.", "The potential's strength c, which follows from the cell's mean of |∇ρ|/ρ, is 1.26. Becke and Johnson's own potential has c = 1.", "Band gap in r²SCAN itself, by our DFT code in the ground state: 2.68 eV, indirect, from M to A."]}, "run_times": {"this_calculation": ["VASP, mBJ ground state and band-edge search (42 atoms, 12 k-points): 62 min on 16 vCPUs (AMD EPYC)."]}}